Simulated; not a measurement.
{"formula": "Zn(HSeO3)2·2H2O", "space_group": "P2_1/c", "property": "relaxed structure and formation energy", "method": {"name": "r²SCAN+rVV10", "program": "dft", "known_error": "On layered crystals in our tests, it missed measured formation enthalpies by 0.08 eV per atom and volumes by 1.9% on average. Its competing phases and elements may have used any of our builds. Put on one zero, their energies agreed within 0.13 meV per atom in nine of ten, but about one magnetic run in fifty ended in another state."}, "notes": ["A learned potential took the relaxation's first steps, and DFT finished it. No distortion of lower symmetry was looked for, except any that an order of spins or orbitals brings, so the crystal may be unstable against one.", "The hull is built from a list of measured and predicted phases of these elements, in the same method. Most of those were relaxed by a learned potential and then loosely by DFT, which in a few left the potential's cell as it was.", "The formation energy leaves out zero-point energy, which matters with so much hydrogen.", "A label such as H1 counts that element's sites, in the structure's order.", "The formation energy is relative to hcp Zn, H₂ molecules, trigonal Se and O₂ molecules.", "Our list of phases has no other structure of this formula, so none was compared.", "The gap in r²SCAN+rVV10 is typically 20 to 30% too narrow, by our tests."], "structure": {"cell": {"a": 7.065, "b": 6.8, "c": 8.376, "beta": 120.75}, "sites": [["Zn", "2a", 0, 0, 0], ["H", "4e", 0.1121, 0.2152, 0.3725], ["H", "4e", 0.2028, 0.1602, 0.5825], ["H", "4e", 0.495, 0.5279, 0.2634], ["Se", "4e", 0.3344, 0.7354, 0.3899], ["O", "4e", 0.0811, 0.679, 0.3454], ["O", "4e", 0.1963, 0.2332, 0.0016], ["O", "4e", 0.2891, 0.5682, 0.7534], ["O", "4e", 0.3455, 0.5441, 0.2455]], "relaxed_in": "r²SCAN+rVV10", "before_relaxation": {"source": "a measured one from the Crystallography Open Database", "space_group": "P2_1/c", "cell": {"a": 7.155, "b": 6.888, "c": 8.434, "beta": 118.65}, "sites": [["Zn", "2a", 0, 0, 0], ["H", "4e", 0.1147, 0.2118, 0.3785], ["H", "4e", 0.2034, 0.1631, 0.5818], ["H", "4e", 0.4975, 0.5236, 0.2622], ["Se", "4e", 0.3234, 0.7294, 0.3749], ["O", "4e", 0.0811, 0.6649, 0.3364], ["O", "4e", 0.1909, 0.2331, 0.0002], ["O", "4e", 0.2783, 0.5792, 0.7399], ["O", "4e", 0.3537, 0.5428, 0.2419]]}}, "values": {"formation_energy_eV_per_atom": -1.071, "energy_above_hull_meV_per_atom": 0, "cohesive_energy_eV_per_atom": 3.65, "band_gap_eV": 4.69, "gap_is_direct": false, "least_direct_gap_eV": 4.84, "density_g_per_cm3": 3.43, "volume_Å3_per_atom": 10.17, "magnetic_order": "none", "dimensions_of_bonding": 2, "is_polar": false, "nearest_neighbours_Å": {"H–O": 0.98, "Se–O": 1.68, "Zn–O": 2.06}, "neighbours": {"Zn": "6 O (2 at 2.06, 2 at 2.10 and 2 at 2.11 Å) [ZnO₆ octahedron, angles 82 to 98°]", "H1 and H3": "1 O at 0.99 Å, facing 1 O at 1.65 to 1.73 Å (O–H···O 160 to 163°)", "H2": "1 O at 0.98 Å, facing 1 O at 1.84 Å (O–H···O 152°)", "Se": "3 O (2 at 1.68 and 1 at 1.81 Å) [SeO₃ trigonal pyramid]", "O1": "1 H at 1.65 Å (bonded to another atom), 1 Se at 1.68 Å and 1 Zn at 2.06 Å (Se–O–Zn 127°)", "O2": "2 H at 0.98 and 0.99 Å (106° apart) and 1 Zn at 2.10 Å", "O3": "1 Se at 1.68 Å and 1 Zn at 2.11 Å (Se–O–Zn 128°)", "O4": "1 H at 0.99 Å and 1 Se at 1.81 Å"}, "lowest_mixture_of_other_formulas": [{"formula": "ZnSeO3·2H2O", "space_group": "P2_1/c", "share_of_atoms": 0.647, "formation_energy_eV_per_atom": -1.149, "structure_is_by_analogy": true}, {"formula": "H2SeO3", "space_group": "P2_12_12_1", "share_of_atoms": 0.353, "formation_energy_eV_per_atom": -0.918, "structure_is_from": "the Materials Project"}], "energy_above_that_mixture_meV_per_atom": -3}, "measured": ["Measured at an unlisted temperature: a = 7.155 Å, b = 6.888 Å, c = 8.434 Å and β = 118.65° (Kristallografiya 24, 586, 1979; COD 1530191). The relaxed volume is 5.2% smaller. In the measured cell, the relaxed fractional coordinates put every atom within 0.13 Å of its measured place.", "Measured: density 3.212 g/cm³ (directly measured density).", "Measured: density 3.271 g/cm³ (calculated from lattice parameters, X-ray).", "Measured on Zn(HSeO3)2(H2O)2 (phase not stated): formation enthalpy -1775.3 kJ/mol (single crystal, 298.15 K, solution calorimetry).", "Measured on Zn(HSeO3)2(H2O)2 (phase not stated): formation enthalpy -1775.3 kJ/mol, or -1.0823 eV/atom (single crystal, 298.15 K, solution calorimetry).", "Measured on Zn(HSeO3)2(H2O)2 (phase not stated): formation enthalpy -1775.3 kJ/mol (298 K, approximate, derived from dissolution enthalpy, acid solution calorimetry).", "Measured: volume 10.73 Å³/atom (diffraction)."], "notes_on_the_results": {"notes": ["Its volume ends 5% smaller than in the measured structure from which it began. The calculation leaves out thermal and zero-point expansion.", "Through its 6 O, Zn shares corners with 4 Se. Through its 3 O, Se shares corners with 2 Zn.", "The strongest bonds, judged by their lengths, form layers, and the shortest contact between those is H–O at 1.73 Å. Between atoms other than H it is O–O at 2.69 Å.", "The relaxed crystal is itself among the listed phases, one from the Materials Project, and the Materials Project or the COD lists a sample in its space group.", "No moments survive from a start with parallel spins.", "The band gap is indirect, from a point near k = (0.33, 0, −0.53) to the zone-boundary point k = (0.5, 0, 0). The least direct gap lies at the zone-boundary point k = (0.5, 0, 0). Here k is in the reciprocal axes of the conventional cell."]}, "run_times": {"relaxation_and_ground_state": ["The learned potential PET-MAD, first guess at the structure, which DFT may not use (34 atoms): 17 s on 4 vCPUs (AMD EPYC).", "r²SCAN+rVV10 single point (34 atoms, 30 k-points, spin-polarised): 13 s on 16 vCPUs (AMD EPYC).", "r²SCAN+rVV10 relaxation, 2 runs (34 atoms): 15 s (120 k-points, 2 steps) and 26 s (30 k-points, 14 steps) on 16 vCPUs (AMD EPYC).", "r²SCAN+rVV10 single point with band energies, 2 runs (34 atoms, 30 k-points): 7 s (bands at 26 k-points) and 14 s (bands at 85 k-points) on 16 vCPUs (AMD EPYC).", "Together these used 21 vCPU-minutes."]}}